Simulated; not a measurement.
{"formula": "Rh6Ir2Cu", "space_group": "C2/m", "property": "orbital make-up of the electronic states", "method": {"name": "r²SCAN, with Löwdin's projections of the states", "program": "our DFT code", "known_error": "In our tests on 61 crystals, our DFT code and VASP agreed within 0.05 eV on a centre and 1 point on a share nine times in ten, but another choice of orbitals often changes a share by 10 to 60% of itself, and typically moves a centre by 0.1 eV, or by 0.3 for an early metal's d and 0.7 for a metal's p."}, "notes": ["Our DFT code projects the states on free atoms' orbitals, made orthogonal by Löwdin's method, and our own script averages over energy, so counts and shares are approximate.", "A shell's centre is the mean energy of the middle 80% of its filled states, over all its element's atoms, and its marks are the means around their 10% and 90% points. Its count includes its share of the bonds, so a formally empty shell has one too.", "Energies are from the Fermi level, and states are counted down to −12 eV. A shell may have gaps between its marks, so its centre is a mean and needn't be a level. Weight in a distant band can pull a mark far out, and the centre too.", "Densities of states are of both spins, and are converged to about 5%, except beside narrow peaks and in dips. Those at the Fermi level are averaged over about 0.1 eV, so beside a steep edge they take in its tail.", "The rest of the states lies in shells that aren't named, such as most elements' outer s, or in no orbital, as between the atoms. Most metals' empty p shells aren't projected on, so their neighbours' counts and shares take in part of that weight.", "These states are calculated without spin–orbit coupling, which would split Ir 5d."], "values": {"filled_shells": {"Rh 4d": {"electrons_per_atom": 8.2, "centre_eV": -3.17, "lower_mark_eV": -5.8, "upper_mark_eV": -0.7}, "Ir 5d": {"electrons_per_atom": 7.8, "centre_eV": -3.61, "lower_mark_eV": -5.9, "upper_mark_eV": -0.8}, "Cu 3d": {"electrons_per_atom": 9.7, "centre_eV": -2.89, "lower_mark_eV": -4.7, "upper_mark_eV": -1.4}}, "states_at_the_fermi_level_per_eV_per_atom": 1.17, "mean_states_per_eV_per_atom_in_ranges_from_the_fermi_level": {"−1.5 to 0 eV": 1.18, "−0.3 to 0 eV": 1.03, "0 to 0.3 eV": 1.23, "0 to 1.5 eV": 0.96}, "shares_at_the_fermi_level_percent": {"Rh 4d": 69, "Ir 5d": 23, "Cu 3d": 3, "the rest": 5}, "states_at_the_fermi_level_per_eV_per_atom_of_its_element": {"Rh 4d": 1.21, "Ir 5d": 1.2, "Cu 3d": 0.35}}, "structure": {"cell": {"a": 8.473, "b": 3.788, "c": 8.05, "beta": 108.4}, "sites": [["Rh", "4i", 0.001, 0, 0.331], ["Rh", "4i", 0.3324, 0, 0.4437], ["Rh", "4i", 0.3341, 0, 0.1076], ["Ir", "4i", 0.3301, 0, 0.7769], ["Cu", "2a", 0, 0, 0]], "relaxed_in": "r²SCAN", "starting_structure": "a calculated one from the Alexandria database"}, "ground_state": {"method": "r²SCAN", "program": "our DFT code", "energy_above_hull_meV_per_atom": 32, "magnetic_order": "none"}, "notes_on_the_results": {"notes": ["Within 1.5 eV of the Fermi level the density of states, per eV and atom and averaged over about 0.1 eV, is highest (1.52) at +0.55 eV. Within 1.5 eV of the Fermi level it is lowest (0.25) at the upper end of that range."]}, "run_times": {"this_property": ["Our DFT code, r²SCAN single point with density of states (9 atoms, 500 k-points, 3,249-point k-mesh for the density of states): 71 s on 16 vCPUs (Intel Xeon)."]}}